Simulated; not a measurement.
{"formula": "La3GeS2", "space_group": "P-3m1", "property": "optical response and colour of a metal", "method": {"name": "r²SCAN+rVV10", "program": "dft", "known_error": "In our tests on 21 metals, its reflectance near 633 nm missed the measured one by 4 percentage points in the median, but by 19 to 28 in copper, TiN and AuAl₂, and in an earlier test by 38 in VN."}, "notes": ["The spectrum is that of independent particles, without local fields or spin–orbit coupling. The free electrons' damping isn't calculated, but taken as 0.1 eV. The transitions between bands are smeared by 0.1 eV, and their lifetimes, which would smooth peaks and dips, are left out.", "A reflectance is a flat surface's at normal incidence, and the colour is that of its mirror reflection in daylight. They and ε are means over polarisations. The film is free-standing and has that mean ε, and the sunlight is AM1.5G. The sphere is far smaller than the wavelength, and a value for a range is a mean over photon energy. The dip is the lowest clear local minimum from 390 to 750 nm, and its place is only rough.", "r²SCAN+rVV10 misplaces the f levels of La, so the transitions from or to them are unreliable.", "The lowest plasmon is taken as the first energy at which ε₁ rises through zero with an ε₂ under 2, or under 5 if that zero is sharp. The strongest peak of energy loss can lie far higher. Over 8 eV ε₁ often grazes zero, so the plasmon can be many eV wide, and another zero could have counted. Its energy hasn't been tested against measurement."], "caution": "The crystal's structure or ground state is in some doubt; see the notes after the results.", "structure": {"cell": {"a": 4.283, "c": 10.299}, "sites": [["La", "1a", 0, 0, 0], ["La", "2d", "1/3", "2/3", 0.3332], ["Ge", "1b", 0, 0, 0.5], ["S", "2d", "1/3", "2/3", 0.8427]], "relaxed_in": "r²SCAN+rVV10", "starting_structure": "a guess, made by putting other elements into another crystal's structure, and relaxing or resizing it with learned potentials"}, "values": {"unscreened_plasma_energy_of_free_electrons_eV": 3.21, "polarisation_of_plasmon_and_onset": "none, as they are those of the mean ε", "lowest_plasmon_eV": 11.98, "interband_onset_eV": null, "reflectance_percent": {"450 nm": 29, "550 nm": 27, "633 nm": 30, "650 nm": 30}, "permittivity_at_633_nm": {"ε1": 2.8, "ε2": 6.6}, "dip_in_reflectance": {"wavelength_nm": 430, "reflectance_percent": 25}, "interband_ε2": {"0.5 eV": 12, "0.75 eV": 11, "1 eV": 11, "1.25 eV": 11, "1.5 eV": 7.6, "2 eV": 6.2, "3 eV": 5.9, "5 eV": 5.8}, "colour_CIELAB": {"L*": 60, "a*": -1, "b*": -1, "C*": 1}, "sunlight_absorbed_by_an_opaque_piece_percent": 63, "daylight_through_a_10_nm_film_percent": 53, "width_of_hyperbolic_range_eV": 0.0, "absorption_of_a_small_sphere_in_water_um2_per_um3": {"400 to 700 nm": 18, "700 to 1350 nm": 12}, "mean_interband_ε2_from_800_to_2500_nm": 10}, "ground_state": {"method": "r²SCAN+rVV10", "program": "dft", "energy_above_hull_meV_per_atom": 57, "magnetic_order": "none"}, "notes_on_the_results": {"notes": ["The free electrons' plasma energy is 3.21 eV (3.2 across c and 3.3 along c). The mean ε₁ first rises through zero at 1.03 eV, but with an ε₂ of 12 that is too damped to count as a plasmon. The lowest zero that is sharp, or has little loss, is the plasmon at 11.98 eV.", "Up to 8 eV, the mean ε₂ of the transitions between bands has local peaks of 7.0 at 5.6 eV and 7.9 at 6.6 eV. It is already over 1 at 0.3 eV, the lowest energy that is looked at, so no onset is given. A clear window, in which it stays under 1 just above the plasmon, is looked for only where the plasmon lies under 5 eV.", "At 633 nm, depending on the polarisation, it reflects 31% across c and 26% along c, a contrast of 6 points by the unrounded values.", "Between 0.5 and 5 eV, a small sphere of it in water absorbs with its most prominent peak at 3.40 eV, where its cross-section for each volume is 29 μm² per μm³ and ε is 1.0 + 6.6i for the polarisation that absorbs most. By 5 eV that cross-section has risen further, to 35. The sphere's plasmon needs ε₁ near −3.5 and a small ε₂.", "From 6.97 eV to 7.41 eV, ε₁ is negative for one polarisation and positive for another, and that is the widest of several such stretches. But to count as hyperbolic it has to be larger in size than ε₂ in both, and no such range is 0.05 eV wide. Within that stretch it comes nearest at 7.13 eV, where ε is −0.93 + 7.8i across c and 0.69 + 6.3i along c.", "The remaining notes are on the crystal's structure and ground state.", "The crystal lies 57 meV per atom above another structure of this formula, one built by analogy with a form of Ce₃GeS₂, in space group Immm."]}, "run_times": {"this_property": ["r²SCAN+rVV10 single point with independent-particle optics (6 atoms, 450 k-points, 112 bands, k·p interpolation between the k-points): 61 s on 4 vCPUs (Intel Xeon)."]}}